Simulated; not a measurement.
{"subject": "a clean grain boundary", "material": "Rh (fcc)", "boundary": "Σ51 (117)[1-10] symmetric tilt boundary", "method": "Plane-wave PAW DFT in our DFT code, at 0 K, without vibrations or spin–orbit coupling. The cell is a periodic bicrystal of 46 atoms, with two equivalent boundaries about 12 Å apart. r²SCAN relaxed its atoms (to 0.01 eV/Å, from a shaken start in place of the program's test for saddles) and its third vector, with the other two held at r²SCAN's bulk lattice. The boundary's energy is the bicrystal's excess over the perfect crystal, on the same k-points in the plane. The work of separation is the energy to part one boundary into two faces in the same repeat, so it has no plastic work and no larger reconstruction. The faces are as the cut leaves them, and may keep part of the boundary. r²SCAN relaxed the faces on a coarser mesh, and their energy is on the bicrystal's. The values in PBEsol and RPBE are single points on r²SCAN's structures, scaled evenly to each method's own bulk volume. The bicrystal's mesh has 128 k-points, a Gaussian smearing of 0.15 eV is extrapolated to none, and the smooth cutoff's middle is 450 eV in r²SCAN, 450 eV in PBEsol and 450 eV in RPBE. The search for lower electronic states was on for these energies.", "search": "Potentials only proposed the structures. 1,471 trials, many with annealing, varied the grains' slide and the boundary's number of atoms, in repeats of up to 2 coincidence cells. Most ran on the learned potential NEP89, and the learned potential PET-MAD ranked the best. The first two searches, which were independent, ended on the same energy. r²SCAN relaxed 3 candidates, and this is the lowest that ended soundly, or the simplest within 0.003 J/m² plus 0.7% of it. The cut is the weakest that the potential found among 29 flat and wavy ones, with the two weakest compared in r²SCAN.", "lab_check": "This sort missed its lab check, of clean boundaries in metals. The median of three of our higher-energy boundaries stood for a polycrystal. The energies were measured hot, and ours are at 0 K. Works of separation are unchecked.", "our_tests": "These are of samples from all our crystals. Of 62 boundaries searched again, about three times as long and from other seeds, 4 fell by 3 to 5% in energy and no other by over 1%. In 30, grains 1.7 times as thick changed the energy by 1.3% on average (at most 6.5%), and the excess volume by 0.03 Å (10% of its mean). Relaxing 13 again, with no symmetry and the program's own tolerances and test for saddles, left 12 within 0.5%, while one grain of the other transformed. On six, VASP's r²SCAN was within 3% of our DFT code's in the work of separation, and in the energy within 4%, or 0.003 J/m² for a twin of 0.02.", "geometry": {"relation": "The upper grain is the lower one turned by 180° about the boundary's normal.", "disorientation_deg": 22.8, "lower_grain's_directions": {"x": "[1-10]", "y": "[77-2]"}, "r²SCAN_lattice_constants_A": [3.801, 3.801, 3.801], "in_series": ["symmetric tilt about [1-10], at 22.8° (the tilt angle, which is 0° on (001))"]}, "boundary_energy_J_m2": {"r²SCAN": 1.437, "PBEsol": 1.575, "RPBE": 1.29}, "work_of_separation_J_m2": {"r²SCAN": 4.0, "PBEsol": 4.28, "RPBE": 3.12}, "agreement": "The methods agree on the sign of the boundary's energy, and span 20% of r²SCAN's value. The methods agree on the sign of the work of separation, and span 29% of r²SCAN's value.", "r²SCAN_form": {"about": "A bond joins atoms within 3.24 Å. An atom is disturbed if its nearest shells, of twelve or more atoms, lie, as a root mean square, over a tenth of the shortest bond from their places in either grain. A hole's radius is the distance from its middle to the nearest nucleus. Counts are for one boundary.", "excess_volume_A3_per_A2": 0.22, "repeat_in_coincidence_cells": 1, "repeat's_area_A2": 25.8, "the_boundary's_plane_is": "no mirror or glide plane", "disturbed_atoms_per_nm2": 38.8, "net_bonds_missing_per_nm2": 19.4, "bonds_cut_in_separation_per_nm2": 50.4, "shortest_distances_A": {"bicrystal": {"Rh–Rh": 2.49}, "bulk": {"Rh–Rh": 2.69}}, "roomiest_hole's_radius_A": {"bicrystal": 2.03, "bulk": 1.9}}, "r²SCAN_sites": {"about": "The 12 most disturbed of the boundary's unlike sites, and then the bulk's.", "columns": ["element", "height_over_the_boundary_A", "in_each_repeat", "bonds", "shortest_bond_A", "mean_bond_A", "voronoi_volume_A3", "bader_charge_e"], "rows": [["Rh", 0.11, 1, 10, 2.51, 2.65, 14.4, 0.01], ["Rh", 0.97, 1, 12, 2.6, 2.68, 13.5, -0.02], ["Rh", -0.43, 1, 10, 2.49, 2.72, 15.4, 0.02], ["Rh", -0.62, 1, 11, 2.55, 2.66, 13.7, -0.02], ["Rh", -1.66, 1, 10, 2.49, 2.6, 13.5, -0.02], ["Rh", 2.57, 1, 11, 2.51, 2.65, 13.7, 0.0], ["Rh", 1.68, 1, 11, 2.63, 2.74, 15.3, 0.03], ["Rh", -2.74, 1, 10, 2.54, 2.62, 13.9, 0.01], ["Rh", -1.87, 1, 13, 2.69, 2.78, 14.8, -0.01], ["Rh", -2.99, 1, 12, 2.54, 2.73, 14.4, -0.02], ["Rh", 1.35, 1, 12, 2.65, 2.68, 13.6, 0.0], ["Rh", -3.63, 1, 12, 2.59, 2.69, 13.8, 0.01], ["Rh", "bulk", null, 12, 2.69, 2.69, 13.7, 0.0]]}, "r²SCAN_other_forms": [{"repeat_in_coincidence_cells": 1, "boundary_energy_J_m2": 1.467, "excess_volume_A3_per_A2": 0.3}, {"repeat_in_coincidence_cells": 1, "boundary_energy_J_m2": 1.499, "excess_volume_A3_per_A2": 0.31}], "r²SCAN_structure": {"about": "The relaxed bicrystal, in Cartesian Å. One boundary lies at z = 12.46, and the other at about 0.", "cell": [[2.687, 0.0, 0.0], [1.344, 9.596, 0.0], [0.0, 0.0, 24.924]], "atoms": ["Rh 1.34 3.25 0.11", "Rh 2.69 5.35 0.97", "Rh 2.69 8.07 1.35", "Rh 1.34 1.14 1.68", "Rh 1.34 3.71 2.57", "Rh 1.34 6.40 3.02", "Rh 1.34 9.04 3.43", "Rh 2.69 1.99 4.00", "Rh 2.69 4.69 4.60", "Rh 2.69 7.35 5.11", "Rh 1.34 0.32 5.60", "Rh 1.34 2.97 6.14", "Rh 1.34 5.64 6.70", "Rh 1.34 8.25 7.29", "Rh 2.69 1.27 7.70", "Rh 2.69 3.95 8.27", "Rh 2.69 6.51 8.83", "Rh 2.69 9.32 9.47", "Rh 1.34 2.25 9.72", "Rh 1.34 4.82 10.59", "Rh 1.34 7.52 10.80", "Rh 2.69 2.69 11.84", "Rh 2.69 0.08 12.03", "Rh 2.69 6.34 12.57", "Rh 1.34 4.25 13.43", "Rh 1.34 1.53 13.81", "Rh 2.69 8.46 14.14", "Rh 2.69 5.89 15.04", "Rh 2.69 3.20 15.48", "Rh 2.69 0.56 15.89", "Rh 1.34 7.60 16.46", "Rh 1.34 4.90 17.06", "Rh 1.34 2.24 17.57", "Rh 2.69 9.28 18.06", "Rh 2.69 6.63 18.60", "Rh 2.69 3.96 19.16", "Rh 2.69 1.34 19.75", "Rh 1.34 8.33 20.16", "Rh 1.34 5.65 20.73", "Rh 1.34 3.09 21.29", "Rh 1.34 0.28 21.93", "Rh 2.69 7.34 22.18", "Rh 2.69 4.78 23.05", "Rh 2.69 2.08 23.26", "Rh 1.34 6.90 24.30", "Rh 1.34 9.51 24.49"]}, "run_times": ["search for the boundary's low forms, on the learned potential NEP89 (in LAMMPS) and the learned potential PET-MAD, 2 runs: 307 to 368 s each on 16 vCPUs (AMD EPYC).", "r²SCAN relaxation of the bulk, in our DFT code (1 atoms): 15 s on 16 vCPUs (AMD EPYC).", "r²SCAN relaxation of one form of the boundary, with single points of it and of the perfect crystal, in our DFT code, 3 runs (46 atoms): 113 to 142 s each on 16 vCPUs (AMD EPYC).", "r²SCAN single points of the bicrystal and the perfect crystal, in our DFT code, 3 runs (46 atoms): 614 to 939 s each on 16 vCPUs (AMD EPYC).", "search for the weakest cut, on the learned potential PET-MAD (46 atoms): 48 s on 16 vCPUs (AMD EPYC).", "r²SCAN relaxation and single point of the cleaved cell, in our DFT code, 2 runs (46 atoms): 694 to 898 s each on 16 vCPUs (AMD EPYC).", "PBEsol relaxation of the bulk, in our DFT code (1 atoms): 12 s on 16 vCPUs (AMD EPYC).", "PBEsol single points of the bicrystal and the perfect crystal, in our DFT code (46 atoms): 416 s on 16 vCPUs (Intel Xeon).", "PBEsol single point of the cleaved cell, in our DFT code (46 atoms): 321 s on 16 vCPUs (AMD EPYC).", "RPBE relaxation of the bulk, in our DFT code (1 atoms): 13 s on 16 vCPUs (AMD EPYC).", "RPBE single points of the bicrystal and the perfect crystal, in our DFT code (46 atoms): 234 s on 16 vCPUs (AMD EPYC).", "RPBE single point of the cleaved cell, in our DFT code (46 atoms): 208 s on 16 vCPUs (AMD EPYC)."]}